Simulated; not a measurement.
{"formula": "Ba2CaSeO6", "space_group": "Fm-3m", "property": "electronic permittivity and Born charges", "method": {"name": "HSE06 perturbation theory, with the ions held, on the structure from r²SCAN", "program": "dft", "known_error": "In our tests of HSE06 on 19 crystals without moments, the electronic permittivity was typically 2% from the measured one, and at worst 35% too low."}, "notes": ["The indices and the reflectance, at normal incidence, hold well below the gap and above the vibrations, and the polarisability is by Clausius and Mossotti's relation.", "Tensors have x along a and y in the plane of a and b, and a Born tensor is that of the atom at its site's listed position, with a row for each direction of the field.", "The structure's stability wasn't tested in HSE06.", "The remaining notes are on the crystal's structure and ground state.", "The gap in r²SCAN is typically 20 to 30% too narrow, by our tests."], "values": {"electronic_permittivity": 3.7, "refractive_index": 1.92, "principal_refractive_indices": [1.924, 1.924, 1.924], "birefringence": 0.0, "reflectance_below_the_gap": 0.1, "electronic_polarisability_Å3_per_formula_unit": 15.6, "electronic_permittivity_tensor": [[3.7, 0, 0], [0, 3.7, 0], [0, 0, 3.7]], "born_charges_e": [{"site": "Ba", "mean": 2.74}, {"site": "Ca", "mean": 2.85}, {"site": "Se", "mean": 4.9}, {"site": "O", "mean": -2.2, "tensor": [[-2.91, 0, 0], [0, -1.85, 0], [0, 0, -1.85]]}]}, "structure": {"cell": {"a": 8.203}, "sites": [["Ba", "8c", 0.25, 0.25, 0.25], ["Ca", "4a", 0, 0, 0], ["Se", "4b", 0.5, 0.5, 0.5], ["O", "24e", 0.2785, 0, 0]], "relaxed_in": "r²SCAN", "starting_structure": "a calculated one from the Materials Project"}, "ground_state": {"method": "r²SCAN", "program": "dft", "energy_above_hull_meV_per_atom": 0, "magnetic_order": "none"}, "run_times": {"this_property": ["HSE06 single point (10 atoms, 16 k-points): 5 s on 16 vCPUs (AMD EPYC).", "HSE06 DFPT permittivity and Born charges with their ground state (10 atoms, 16 k-points, 32-point k-mesh for the field's response in a reduced basis, 256-point k-mesh for the sum of the electric susceptibility, 2×2×2 k-mesh for the exact exchange in that response): 3.9 min on 16 vCPUs (AMD EPYC).", "Together these used 63 vCPU-minutes."]}}